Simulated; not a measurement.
{"formula": "Ag2GeO3", "space_group": "P2_12_12_1", "property": "point defect", "of": {"defect": "V on Ge's site"}, "method": {"name": "r²SCAN supercell at one k-point, searched from several starting structures in PBEsol, relaxed in VASP, given its energies by single points in our DFT code, corrected for its size, and set against HSE06's band edges", "program": "VASP 6.6.1 for the supercells' structures, with our DFT code for their energies, our DFT code for the band edges and the permittivity, and pydefect 0.10.1 for the correction", "known_error": "Twenty-nine levels of Ti to Cu, nearly all in tetrahedral semiconductors, were 0.2 eV from measured ones on average, but both in gaps of over 3.5 eV were 0.8 too high; formation energies were 0.5 eV off for Schottky and Frenkel pairs, nearly all in halides, and a like calculation of neutral oxygen vacancies was 0.8 eV off. All those tests but the oxygen vacancies' had VASP's energies for the supercells, and not our DFT code's. The cells weren't relaxed again in our DFT code, which would usually change the energies only slightly."}, "notes": ["Where V has a partly filled d or f shell, its levels are less sure, since r²SCAN misplaces such a shell.", "Only the nearest neighbours are listed, so longer bonds may be left out.", "The remaining notes are on the crystal's structure and ground state.", "r²SCAN puts Cu's and Ag's filled d levels too high, so such a compound's gap is typically 0.8 to 1.5 eV too narrow, and can close."], "caution": "Some of these results are doubtful; see the notes after them.", "structure": {"cell": {"a": 4.655, "b": 6.985, "c": 10.569}, "sites": [["Ag", "4a", 0.0174, 0.1039, 0.2729], ["Ag", "4a", 0.0905, 0.1292, 0.6245], ["Ge", "4a", 0.019, 0.6319, 0.5646], ["O", "4a", 0.1516, 0.9154, 0.959], ["O", "4a", 0.1945, 0.6436, 0.7107], ["O", "4a", 0.2279, 0.3282, 0.9404]], "relaxed_in": "r²SCAN", "starting_structure": "a calculated one from the Materials Project"}, "values": {"host_band_gap_eV": 1.31, "stable_charges": [1, 0], "transition_levels": [{"charges": "+1/0", "above_valence_band_eV": 1.23, "below_conduction_band_eV": 0.08, "kind": "shallow donor"}], "formation_energy_with_fermi_level_at_valence_band_top_eV": {"+1": -0.26, "0": 0.97}, "formation_energy_with_fermi_level_in_mid_gap_eV": 0.4, "growth_for_these_energies": {"chemical_potentials_from_elements_at_0_K_eV": {"V": -8.41, "Ge": -4.7}, "in_equilibrium_with": ["the phases into which the crystal would decompose, in its place", "solid GeO₂ from the Materials Project", "solid Ag₅GeO₄ from the Materials Project", "solid Ag₃VO₄ from the Materials Project"]}}, "ground_state": {"method": "r²SCAN", "program": "our DFT code", "energy_above_hull_meV_per_atom": 15, "magnetic_order": "none"}, "notes_on_the_results": {"notes": ["Charges from +1 to −1 were calculated, in a supercell of 96 atoms whose images lie 11.6 Å apart. There, at one mean-value k-point, away from Γ, VASP relaxed eleven defect structures with PBEsol, and then, with r²SCAN, the best at each charge that the defect held. A relaxation stops, often at its first step in the second functional, once it is predicted to gain under 4 meV more in the first or 8 meV in the second, and that gain is counted. One that runs out of steps may have up to 50 meV left. The size correction (after Kumagai and Oba) uses a static permittivity of 9.2 to 9.7 by axis, from our DFT code's perturbation theory with r²SCAN. That functional gives this crystal a direct gap of only 0.51 eV, so the permittivity is a rough one, from a coarse k-mesh that avoids the points of high symmetry.", "Aligned by the mean electrostatic potential, HSE06's valence-band top lies 0.71 eV below r²SCAN's, and its conduction-band bottom 0.19 eV above r²SCAN's, whose gap is 0.41 eV with the supercell's settings. Unless it is said below, a deep level stays put while those edges move, so its depth changes by that edge's shift.", "The formation energies and levels are from single points in our DFT code with r²SCAN, at the same k-point, on the structures that VASP relaxed: the perfect cell's and the defect's at a charge of +1. The elements' energies are our DFT code's too, as the chemical potentials are. The structures, the spins, the orbitals that decide which states count and the band masses are VASP's. So are r²SCAN's own gap and band edges above.", "The level (+1/0) is shallow: no deeper state of its electron was found by a search that began in PBEsol, and a hydrogen-like model with a calculated band mass of 0.55 free-electron masses binds it by roughly 0.085 eV.", "At a charge of +1, it has 4 O at 1.69 to 1.78 Å, where Ge had 4 O at 1.73 to 1.79 Å.", "By these energies the crystal can't form from O₂ at 1000 K and 1 bar (−1.10 eV for O), so, of the growths that its competing phases allow, the one that needs the least of that gas is taken, whether or not it is the best. These energies put the crystal 15 meV per atom above its competing phases of other formulas, which is within the functional's error, so it is taken as level with them, which narrows the chemical potentials' range or fixes them.", "With the Fermi level less than 0.26 eV above the valence-band top its energy is below zero, so it would form until it had pushed the Fermi level back."]}, "run_times": {"this_property": ["Our DFT code, r²SCAN single point, 3 runs: from 24 s (24 atoms, 36 k-points) to 1.8 min (96 atoms, 1 k-point) on 4 vCPUs, summing to 3.1 min.", "Our DFT code, HSE06 single point with band energies (24 atoms, 64 k-points, bands at 1 k-point): 2.7 min on 32 vCPUs (AMD EPYC).", "Our DFT code, r²SCAN single point with band energies (24 atoms, 64 k-points, bands at 4 k-points): 1.7 min on 4 vCPUs (Intel Xeon).", "Our DFT code, r²SCAN DFPT permittivity and Born charges with their ground state (24 atoms, 30 k-points): 5.7 min on 16 vCPUs (AMD EPYC).", "Our DFT code, r²SCAN DFPT Γ-point phonons with their ground state (24 atoms, 30 k-points): 79 min on 16 vCPUs (AMD EPYC).", "pydefect, finite-size charge corrections, 9 runs: 2 s each on 4 vCPUs (AMD EPYC), summing to 18 s.", "Its runs, timed or not, include those on the perfect crystal, and any on an element, but not those behind its hull of competing phases."]}}